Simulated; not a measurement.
{"formula": "NbCuSn", "space_group": "Pnma", "property": "relaxed structure and formation energy", "method": {"name": "r²SCAN", "program": "dft", "known_error": "On alloys and other crystals with few anions or none in our tests, it missed measured formation enthalpies by 0.05 eV per atom and volumes by 1.5% on average. Its competing phases and elements may have used any of our builds. Put on one zero, their energies agreed within 0.13 meV per atom in nine of ten, but about one magnetic run in fifty ended in another state."}, "notes": ["A learned potential took the relaxation's first steps, and DFT finished it. No distortion of lower symmetry was looked for, except any that an order of spins or orbitals brings, so the crystal may be unstable against one.", "The values with spin–orbit coupling rest on a further run, with no atom moved. All the others leave it out.", "The hull is built from a list of measured and predicted phases of these elements, in the same method. Most of those were relaxed by a learned potential and then loosely by DFT, which in a few left the potential's cell as it was.", "In our tests the cohesive energies of 22 transition metals missed by 0.4 eV per atom on average, and a compound carries its elements' errors in proportion.", "The states at the Fermi level are averaged over about 0.1 eV.", "The formation energy is relative to bcc Nb, fcc Cu and grey Sn.", "Our list of phases has no other structure of this formula, so none was compared.", "r²SCAN puts grey tin, the reference for Sn, about 0.1 eV per atom too far below white tin, the metal (against the real difference in Mehl et al., arXiv:2010.07168). So a metal's formation energy can be about 0.1 eV too high for each Sn atom, as our fit to measured intermetallics also finds, with a wide scatter. That changes its energy above the hull only where elemental Sn is a competing phase."], "values": {"formation_energy_eV_per_atom": -0.051, "energy_above_hull_meV_per_atom": 60, "cohesive_energy_eV_per_atom": 4.58, "band_gap_eV": 0.0, "states_at_fermi_level_per_eV_per_atom": 0.11, "unenhanced_sommerfeld_coefficient_mJ_per_K2_per_mol_of_atoms": 0.26, "density_g_per_cm3": 8.91, "volume_Å3_per_atom": 17.09, "magnetic_order": "none", "formation_energy_with_spin_orbit_eV_per_atom": -0.052, "band_gap_with_spin_orbit_eV": 0.0, "states_at_fermi_level_with_spin_orbit_per_eV_per_atom": 0.1, "dimensions_of_bonding": 3, "is_polar": false, "nearest_neighbours_Å": {"Cu–Sn": 2.49, "Nb–Cu": 2.79}, "neighbours": {"Nb": "5 Cu (2 at 2.79, 1 at 2.86 and 2 at 2.99 Å), 5 Sn (2 at 2.93, 1 at 2.94 and 2 at 3.02 Å) and 2 Nb at 3.25 Å", "Cu": "4 Sn (1 at 2.49, 2 at 2.51 and 1 at 2.60 Å) and 5 Nb (2 at 2.79, 1 at 2.86 and 2 at 2.99 Å)", "Sn": "4 Cu (1 at 2.49, 2 at 2.51 and 1 at 2.60 Å) and 5 Nb (2 at 2.93, 1 at 2.94 and 2 at 3.02 Å)"}, "shortest_distances_of_other_pairs_Å": {"Sn–Sn": 3.4, "Cu–Cu": 3.83}, "lowest_mixture_of_other_formulas": [{"formula": "Nb6Sn5", "space_group": "Immm", "share_of_atoms": 0.524, "formation_energy_eV_per_atom": -0.183, "structure_is_from": "the Materials Project"}, {"formula": "Cu", "share_of_atoms": 0.333}, {"formula": "NbSn2", "space_group": "Fddd", "share_of_atoms": 0.143, "formation_energy_eV_per_atom": -0.114, "structure_is_from": "the Materials Project"}], "energy_above_that_mixture_meV_per_atom": 60}, "structure": {"cell": {"a": 6.638, "b": 3.915, "c": 7.89}, "sites": [["Nb", "4c", 0.0039, 0.25, 0.1641], ["Cu", "4c", 0.2887, 0.25, 0.8914], ["Sn", "4c", 0.1805, 0.25, 0.5896]], "relaxed_in": "r²SCAN", "before_relaxation": {"source": "a calculated one from the Alexandria database", "space_group": "Pnma", "cell": {"a": 6.668, "b": 3.945, "c": 7.989}, "sites": [["Nb", "4c", 0.0039, 0.25, 0.1649], ["Cu", "4c", 0.2869, 0.25, 0.8916], ["Sn", "4c", 0.181, 0.25, 0.5898]]}}, "notes_on_the_results": {"notes": ["No lower state came from starting with parallel spins.", "It has no gap, as the valence and conduction bands overlap, by at least 0.32 eV.", "With spin–orbit coupling it has no gap, as the valence and conduction bands overlap by at least 0.25 eV. Without it there is none, as they overlap by at least 0.32 eV. The two overlaps come from different k-points, so a change in them needn't all be the coupling's."]}, "run_times": {"relaxation_and_ground_state": ["The learned potential PET-MAD, first guess at the structure, which DFT may not use (12 atoms): 15 s on 4 vCPUs (Intel Xeon).", "r²SCAN single point, 5 runs (12 atoms): from 14 s (168 k-points, light settings) to 32 s (168 k-points, spin-polarised, light settings) on 4 vCPUs (Intel Xeon), summing to 2.2 min.", "r²SCAN relaxation (12 atoms, 168 k-points, 7 steps): 13 s on 16 vCPUs (Intel Xeon).", "r²SCAN single point with band energies, 3 runs (12 atoms, 224 k-points): from 19 s (bands at 210 k-points) to 39 s (bands at 603 k-points) on 16 vCPUs (Intel Xeon), summing to 85 s.", "r²SCAN single point with band energies (12 atoms, 224 k-points, bands at 10 k-points): 19 s on 4 vCPUs (Intel Xeon).", "r²SCAN single point with density of states (12 atoms, 108 k-points, 864-point k-mesh for the density of states): 22 s on 16 vCPUs (Intel Xeon).", "r²SCAN+SOC single point with density of states (12 atoms, 108 k-points, 864-point k-mesh for the density of states): 51 s on 16 vCPUs (Intel Xeon).", "r²SCAN+SOC single point with band energies (12 atoms, 108 k-points, bands at 15 k-points): 15 s on 16 vCPUs (Intel Xeon).", "Together these used 61 vCPU-minutes."]}}